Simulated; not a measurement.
{"formula": "Sb2Te3", "space_group": "R-3m", "property": "the optical frequencies, with the atoms that move in each", "method": {"name": "lattice dynamics at Γ, starting from the crystal as relaxed in r²SCAN+D4", "program": "our DFT code", "run_in": "r²SCAN+D4", "as_run": ["Our DFT code calculated the vibrations at Γ from displacements in r²SCAN+D4, for the relaxed crystal."], "in_general": "The harmonic frequencies at the zone centre of the primitive cell are calculated in the ground state's own method and magnetic order, for a metal or an insulator. They leave out the longitudinal shift, anharmonicity and the rest of the zone, so they can't show that a crystal is stable. Against 15 or more crystals' measurements, r²SCAN's and HSE06's highest frequency was typically 2 or 3% off, more if soft. Our DFT code gives the force constants, or VASP the forces on displaced atoms, from which our own scripts take them. The scripts impose the crystal's symmetry and the acoustic sum rule, and find the modes."}, "notes": ["Our DFT code calculated the vibrations at Γ from displacements in r²SCAN+D4, for the relaxed crystal."], "structure": {"cell": {"a": 4.287, "c": 31.203}, "sites": [["Sb", "6c", 0, 0, 0.3968], ["Te", "3a", 0, 0, 0], ["Te", "6c", 0, 0, 0.2157]], "relaxed_in": "r²SCAN+D4", "starting_structure": "a measured one from the Crystallography Open Database"}, "values": {"lowest_optical_vibration_at_Γ_in_cm⁻¹": 47, "highest_vibration_at_Γ_without_the_longitudinal_shift_in_cm⁻¹": 173}, "notes_on_the_results": {"notes": ["Optical vibrations at Γ in cm⁻¹, each with the element that has the largest share of its kinetic energy: 47 (×2, 59% Sb), 62 (×2, 61% Sb), 69 (64% Te), 103 (×2, 100% Te), 112 (98% Te), 114 (×2, 59% Te), 157 (59% Sb), 173 (64% Sb). In a polar crystal these are the transverse frequencies.", "Each element's frequency in cm⁻¹, if one of its atoms moved in every primitive cell, all in step, with the other atoms held, as a root mean square over sites and directions: Sb 95 and Te 93. The root mean square of all the frequencies at Γ, with the three acoustic ones as zero, is 93 cm⁻¹."]}, "run_times": {"this_calculation": ["Our DFT code, r²SCAN+D4 finite-difference Γ-point phonons with their ground state, 2 runs (5 atoms): 59 s (338 k-points) and 69 s (968 k-points) on 16 vCPUs (Intel Xeon)."]}}